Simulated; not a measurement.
{"material": "amorphous Ge₂₃Sb₂₃Te₅₄", "nominal_atomic_percent": {"Ge": 23.0, "Sb": 23.0, "Te": 54.0}, "how_its_cells_were_made": "A learned potential (a NEP) cooled 6 melts of about 100 atoms (starting temperature 1200 K) at 0.7 to 6.3 K/ps, under 0.3 GPa, and another, PET-MAD, annealed them. VASP, in r²SCAN+rVV10 without spin, then relaxed each glass's atoms and volume at 0 K. The melts were cooled under a load, which was chosen to bring six trial glasses near their measured densities. So fast a quench leaves more disorder than a real glass has, and the composition may really crystallise or unmix.", "cells": 6, "density": {"method": "The volume that VASP's r²SCAN+rVV10 gave after the learned potential's quench.", "known_error": "It was about 4% under the measured density in 32 chalcogenide glasses and films.", "g_per_cm3": 5.72}, "thermal_conductivity": {"method": "Calculated by the harmonic theory of Allen and Feldman, in r²SCAN+rVV10 without spin, by our plane-wave PAW DFT code. That relaxed each cell's atoms again at its volume, to 0.003 eV/Å, and found its force constants by perturbation theory, at 300 eV and Γ. They were interpolated to 4×4×4 wavevectors, with the long-ranged forces of the Born charges. Those forces are left out in cells 2, 4 and 5, where the filled and empty levels at that k-point, which may be a defect's, lie within 0.5 eV, and the levels there are smeared by 0.05 eV. A mode's diffusivity sums its couplings to the others by the heat flux, and we gave that sum's delta function a Gaussian's standard deviation of 0.27 to 0.3 meV, which is four spacings of the lower half of the modes. The modes have Bose–Einstein statistics, and the structure is frozen at every temperature. Anharmonicity, the long free paths of sound waves, any electrons' heat and a film's interfaces are left out.", "known_error": "It usually reads low, and it failed its check on changes. For about 35 chalcogenide glasses and films at room temperature, it gave a median of about 0.75 of the measured value, and 0.6 to 1.15 for eight in ten. Most bulk selenides read about 0.7, as did Ge₂Sb₂Te₅, the best-measured film, while one laboratory's films and two Te-rich glasses mostly read high. It followed the changes among bulk Ge–Ga–Se glasses, but among like tellurides it did worse than assuming none. Other temperatures are unchecked, and many such glasses soften or crystallise below 600 K.", "numerical_tests": "In tests on about ten chalcogenide cells, another k-point moved the value at 300 K by up to 4%, and the recommended 500 eV by about 1% at most. Leaving out the Born charges' forces lowered it by 2 to 6%. VASP's force constants, with our own sum, gave 7% more in one cell. Twice the atoms moved GeSe₂'s by −1 ± 3%.", "cautions": ["Some of these results are doubtful; see the notes after them."], "at_300_k_w_per_m_k": 0.168, "its_standard_error_over_the_cells": 0.007, "by_cell_at_300_k_w_per_m_k": {"1": 0.184, "2": 0.17, "3": 0.153, "4": 0.166, "5": 0.191, "6": 0.145}, "thermal_diffusivity_at_300_k_mm2_per_s": 0.137, "by_temperature_w_per_m_k": {"100 K": 0.157, "150 K": 0.164, "200 K": 0.166, "250 K": 0.167, "300 K": 0.168, "400 K": 0.169, "500 K": 0.169, "600 K": 0.169}, "notes_on_the_results": {"cautions": ["In cells 1, 2 and 5, some interpolated modes away from Γ are imaginary, and are left out."]}}, "minimum_thermal_conductivity": {"method": "Cahill and Pohl's formula, for comparison, with the speeds of sound from Voigt's averages of VASP's r²SCAN+rVV10 elastic constants. For those a learned potential proposed how the ions follow a strain.", "known_error": "It reads high. For about 35 chalcogenides, the value at 300 K was a median 1.3 times the measured one, and 1.1 to 2.1 for eight in ten. Such cells' Young's moduli average about 14% under the measured ones, so the speeds are probably a little low.", "longitudinal_and_transverse_speeds_km_per_s": [2.36, 1.28], "at_300_k_w_per_m_k": 0.26, "at_high_temperature_w_per_m_k": 0.27}, "thermodynamics": {"method": "Our harmonic sums over the same r²SCAN+rVV10 modes of our DFT code, at constant volume.", "known_error": "They weren't checked against measurements. They leave out anharmonicity, expansion, the glass transition and the configurational entropy.", "heat_capacity_j_per_g_k": {"100 K": 0.18, "150 K": 0.2, "200 K": 0.208, "250 K": 0.212, "300 K": 0.214, "400 K": 0.216, "500 K": 0.218, "600 K": 0.218}, "vibrational_entropy_at_300_k_j_per_k_and_mole_of_atoms": 48.4, "zero_point_energy_mev_per_atom": 18.6}, "vibrations": {"method": "Our sums over the same harmonic r²SCAN+rVV10 modes and Allen–Feldman diffusivities of our DFT code, with the cells pooled. A participation ratio is 1 where all atoms share a mode's energy equally.", "known_error": "They weren't checked against measurements. In four cells of various glasses, VASP's wavenumbers agreed within about 5 cm⁻¹ (root mean square). So small a cell describes the lowest band poorly, and overstates a localised mode's participation ratio.", "columns": ["per cent of the modes", "their mean diffusivity in mm²/s", "per cent of the conductivity at 300 K", "their mean participation ratio at Γ", "per cent of the infrared intensity at Γ, by the Born charges of cells 1, 3 and 6"], "by_wavenumber_per_cm": {"0 to 20": [3.0, 0.558, 12.5, 0.38, 0.9], "20 to 40": [11.5, 0.297, 25.6, 0.49, 5.2], "40 to 60": [15.8, 0.209, 24.7, 0.51, 8.2], "60 to 80": [15.1, 0.15, 16.8, 0.47, 10.7], "80 to 100": [10.4, 0.097, 7.5, 0.33, 11.0], "100 to 120": [7.4, 0.059, 3.2, 0.2, 16.7], "120 to 140": [8.5, 0.059, 3.7, 0.23, 16.4], "140 to 160": [10.5, 0.048, 3.7, 0.23, 14.7], "160 to 180": [9.1, 0.031, 2.0, 0.17, 8.6], "180 to 200": [3.3, 0.007, 0.2, 0.06, 2.7], "200 to 220": [3.4, 0.005, 0.1, 0.04, 3.1], "220 to 240": [1.3, 0.001, 0.0, 0.03, 1.5], "240 to 260": [0.4, 0.001, 0.0, 0.03, 0.2], "260 to 280": [0.2, 0.0, 0.0, 0.02, 0.0], "280 to 300": [0.1, 0.0, 0.0, 0.02, 0.0]}}, "dielectric_response": {"method": "Perturbation theory in r²SCAN+rVV10 by our DFT code, on one shifted k-point, with the ions' part from the harmonic modes at Γ. One soft mode can dominate that part in a cell, so these are medians over cells 1, 3 and 6.", "known_error": "These weren't checked against measurements, and defect levels in a quenched cell's gap can inflate them. In 99 chalcogenide cells the electronic constant was a median 6% above that of a method in VASP, and the static one 9%. In cells 1, 3 and 6, the program warned that the k-points may be too few for this response.", "electronic_dielectric_constant": 20.4, "static_dielectric_constant": 40.7, "mean_born_charges_e": {"Ge": 2.08, "Sb": 2.87, "Te": -2.05}}, "notes_on_the_results": {"remarks": ["5 of the 6 melts showed Bragg peaks at first, and ended amorphous only when cooled again, faster."]}, "run_times": ["r²SCAN+rVV10 relaxation, perturbation theory with a field and Allen–Feldman sums in our DFT code, 3 runs (96 to 104 atoms): 1,203 to 3,429 s each on 16 vCPUs (AMD EPYC).", "r²SCAN+rVV10 relaxation, perturbation theory and Allen–Feldman sums in our DFT code, 3 runs (96 to 104 atoms): 948 to 3,429 s each on 16 vCPUs (AMD EPYC)."]}